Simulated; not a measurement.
{"formula": "Sc2SnSe4", "space_group": "C2/m", "property": "electric field gradients and quadrupole couplings", "method": {"name": "r²SCAN+rVV10", "program": "dft", "known_error": "In our tests on 74 crystals, 83 quadrupole couplings of various elements lay typically 10% from the measured ones, and within 25% four times in five, though small ones can be far off."}, "notes": ["The gradients are for atoms at rest. Vzz is the tensor's principal value of largest size. A coupling is the size of eQVzz/h, for the isotope's tabulated quadrupole moment Q (Stone, IAEA, INDC(NDS)-0833, 2021). A site's number counts its element's sites in the structure's order.", "Spin–orbit coupling is left out, which can move the gradients at and beside Sn. In our tests it moved some heavy elements' by next to nothing, and Bi's in Bi₂Se₃ by over half."], "caution": "The crystal's structure or ground state is in some doubt; see the notes after the results.", "structure": {"cell": {"a": 15.247, "b": 3.919, "c": 6.708, "beta": 114.23}, "sites": [["Sc", "4i", 0.2625, 0, 0.2759], ["Sn", "2a", 0, 0, 0], ["Se", "4i", 0.1352, 0, 0.4682], ["Se", "4i", 0.3539, 0, 0.0081]], "relaxed_in": "r²SCAN+rVV10", "starting_structure": "a guess, made by putting other elements into a known structure and scaling its cell"}, "values": {"sites": {"Sc": {"Vzz_1e21_V_per_m2": -0.45, "asymmetry": 0.61, "Vzz_axis": "towards a neighbouring Se", "isotope": "45Sc", "quadrupole_coupling_size_MHz": 2.38, "highest_NQR_line_MHz": 0.489}, "Sn": {"Vzz_1e21_V_per_m2": -3.21, "asymmetry": 0.34}, "Se1": {"Vzz_1e21_V_per_m2": 7.25, "asymmetry": 0.52}, "Se2": {"Vzz_1e21_V_per_m2": -9.29, "asymmetry": 0.33}}}, "ground_state": {"method": "r²SCAN+rVV10", "program": "dft", "energy_above_hull_meV_per_atom": 64, "magnetic_order": "none"}, "notes_on_the_results": {"notes": ["The remaining notes are on the crystal's structure and ground state.", "Another structure of this formula, one built by analogy in space group Pnma, lies 31 meV per atom below the crystal.", "In r²SCAN+rVV10, a gap as narrow as this crystal's is often half the real one, or less."]}, "run_times": {"this_property": ["r²SCAN+rVV10 single point with electric field gradients (7 atoms, 240 k-points): 21 s on 4 vCPUs (AMD EPYC)."]}}